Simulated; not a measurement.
{"formula": "Zr3Br4Cl2", "space_group": "P3m1", "property": "orbital make-up of the electronic states", "method": {"name": "r²SCAN+rVV10, with Löwdin's projections of the states", "program": "our DFT code", "known_error": "In our tests on 61 crystals, our DFT code and VASP agreed within 0.05 eV on a centre and 1 point on a share nine times in ten, but another choice of orbitals often changes a share by 10 to 60% of itself, and typically moves a centre by 0.1 eV, or by 0.3 for an early metal's d and 0.7 for a metal's p."}, "notes": ["Our DFT code projects the states on free atoms' orbitals, made orthogonal by Löwdin's method, and our own script averages over energy, so counts and shares are approximate.", "A shell's centre is the mean energy of the middle 80% of its filled states, over all its element's atoms, and its marks are the means around their 10% and 90% points. Its count includes its share of the bonds, so a formally empty shell has one too.", "Energies are from the valence-band top, and states are counted down to −17 eV. A shell may have gaps between its marks, so its centre is a mean and needn't be a level. Weight in a distant band can pull a mark far out, and the centre too.", "The shares of the highest filled and the lowest empty state are means over any states that are degenerate with them. Those within 0.3 eV can differ, since a flatter band nearby can outweigh that state.", "The rest of the states lies in shells that aren't named, such as most elements' outer s, or in no orbital, as between the atoms. Most metals' empty p shells aren't projected on, so their neighbours' counts and shares take in part of that weight.", "These states are calculated without spin–orbit coupling, which would split Br 4p."], "caution": "The crystal's structure or ground state is in some doubt; see the notes after the results.", "structure": {"cell": {"a": 3.487, "c": 20.779}, "sites": [["Zr", "1a", 0, 0, 0], ["Zr", "1a", 0, 0, 0.3449], ["Zr", "1b", "1/3", "2/3", 0.6658], ["Br", "1a", 0, 0, 0.5768], ["Br", "1a", 0, 0, 0.7548], ["Br", "1b", "1/3", "2/3", 0.089], ["Br", "1b", "1/3", "2/3", 0.911], ["Cl", "1b", "1/3", "2/3", 0.2643], ["Cl", "1b", "1/3", "2/3", 0.4255]], "relaxed_in": "r²SCAN+rVV10", "starting_structure": "a calculated one from the Alexandria database"}, "values": {"filled_shells": {"Zr 4d": {"electrons_per_atom": 2.9, "centre_eV": -2.77, "lower_mark_eV": -6.7, "upper_mark_eV": -0.6}, "Br 4p": {"electrons_per_atom": 5.2, "centre_eV": -5.32, "lower_mark_eV": -6.8, "upper_mark_eV": -4.0}, "Cl 3p": {"electrons_per_atom": 5.3, "centre_eV": -6.24, "lower_mark_eV": -7.4, "upper_mark_eV": -5.3}}, "shares_within_0.3_eV_of_the_valence_band_top_percent": {"Zr 4d": 86, "Br 4p": 7, "the rest": 7}, "shares_within_0.3_eV_of_the_conduction_band_bottom_percent": {"Zr 4d": 74, "Br 4p": 10, "Cl 3p": 8, "the rest": 8}, "shares_of_the_highest_filled_state_percent": {"Zr 4d": 88, "Br 4p": 6, "the rest": 6}, "shares_of_the_lowest_empty_state_percent": {"Zr 4d": 73, "Br 4p": 13, "Cl 3p": 5, "the rest": 9}}, "ground_state": {"method": "r²SCAN+rVV10", "program": "our DFT code", "energy_above_hull_meV_per_atom": 15, "magnetic_order": "none"}, "notes_on_the_results": {"notes": ["The remaining notes are on the crystal's structure and ground state.", "At its size, the gap in r²SCAN+rVV10 is typically 20 to 40% too narrow, by our tests, and can be under half the real one."]}, "run_times": {"this_property": ["Our DFT code, r²SCAN+rVV10 single point with density of states (9 atoms, 300 k-points, 972-point k-mesh for the density of states): 23 s on 16 vCPUs (Intel Xeon)."]}}